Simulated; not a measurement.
{"formula": "Mg3Ti2O7", "space_group": "Cmc2_1", "property": "orbital make-up of the electronic states", "method": {"name": "r²SCAN, with Löwdin's projections of the states", "program": "our DFT code", "known_error": "In our tests on 61 crystals, our DFT code and VASP agreed within 0.05 eV on a centre and 1 point on a share nine times in ten, but another choice of orbitals often changes a share by 10 to 60% of itself, and typically moves a centre by 0.1 eV, or by 0.3 for an early metal's d and 0.7 for a metal's p."}, "notes": ["Our DFT code projects the states on free atoms' orbitals, made orthogonal by Löwdin's method, and our own script averages over energy, so counts and shares are approximate.", "A shell's centre is the mean energy of the middle 80% of its filled states, over all its element's atoms, and its marks are the means around their 10% and 90% points. Its count includes its share of the bonds, so a formally empty shell has one too.", "What a shell has below the lowest energy that is counted, as in the 2s bands of N, O and F, is left out, so its count can be short.", "Energies are from the valence-band top, and states are counted down to −12 eV. A shell may have gaps between its marks, so its centre is a mean and needn't be a level. Weight in a distant band can pull a mark far out, and the centre too.", "The shares of the highest filled and the lowest empty state are means over any states that are degenerate with them. Those within 0.3 eV can differ, since a flatter band nearby can outweigh that state.", "The rest of the states lies in shells that aren't named, such as most elements' outer s, or in no orbital, as between the atoms. Most metals' empty p shells aren't projected on, so their neighbours' counts and shares take in part of that weight.", "The remaining notes are on the crystal's structure and ground state.", "In a wide-gap oxide of Ti, V, Nb, Ta, Mo or W, the gap in r²SCAN is typically 0 to 15% below the measured edge of absorption, by our tests."], "structure": {"cell": {"a": 17.729, "b": 5.131, "c": 5.316}, "sites": [["Mg", "4a", 0, 0.2411, 0], ["Mg", "8b", 0.1945, 0.2566, 0.1171], ["Ti", "8b", 0.1061, 0.2579, 0.5587], ["O", "4a", 0, 0.1358, 0.6073], ["O", "8b", 0.0798, 0.422, 0.2179], ["O", "8b", 0.1324, 0.0626, 0.8476], ["O", "8b", 0.2062, 0.3721, 0.4913]], "relaxed_in": "r²SCAN", "starting_structure": "a calculated one from the Alexandria database"}, "values": {"filled_shells": {"Ti 3d": {"electrons_per_atom": 2.0, "centre_eV": -3.09, "lower_mark_eV": -4.3, "upper_mark_eV": -1.2}, "O 2p": {"electrons_per_atom": 5.2, "centre_eV": -2.04, "lower_mark_eV": -4.0, "upper_mark_eV": -0.5}}, "shares_within_0.3_eV_of_the_valence_band_top_percent": {"O 2p": 97, "Ti 3d": 2, "the rest": 2}, "shares_within_0.3_eV_of_the_conduction_band_bottom_percent": {"Ti 3d": 88, "O 2p": 10, "the rest": 2}, "shares_of_the_highest_filled_state_percent": {"O 2p": 98, "Ti 3d": 1, "the rest": 2}, "shares_of_the_lowest_empty_state_percent": {"Ti 3d": 91, "O 2p": 7, "the rest": 2}}, "ground_state": {"method": "r²SCAN", "program": "our DFT code", "energy_above_hull_meV_per_atom": 72, "magnetic_order": "none"}, "run_times": {"this_property": ["Our DFT code, r²SCAN single point with density of states (24 atoms, 5×5×5 k-mesh, 11×11×11 k-mesh for the density of states): 67 s on 16 vCPUs (AMD EPYC)."]}}